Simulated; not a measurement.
{"formula": "Mg2B24C", "space_group": "P-4n2", "property": "point defect", "of": {"defect": "Al on C's site"}, "method": {"name": "HSE06 supercell at one k-point, with the atoms held where r²SCAN left them after a search in PBEsol, and corrected for its size", "program": "VASP 6.6.1, with our DFT code for the band gap and the permittivities, and pydefect 0.10.1 for the correction", "known_error": "Only two deep acceptors' levels were checked, which were 0.06 and 0.13 eV deeper than measured."}, "notes": ["Charges from +3 to −1 were calculated, in a supercell of 108 atoms whose images lie 10.2 Å apart. There, at one mean-value k-point, away from Γ, VASP relaxed twelve defect structures with PBEsol, and then, with r²SCAN, the best at each charge that the defect held. A relaxation stops, often at its first step in the second functional, once it is predicted to gain under 4 meV more in the first or 8 meV in the second, and that gain is counted. One that runs out of steps may have up to 50 meV left. The size correction (after Kumagai and Oba) uses a static permittivity of 10.2.", "Only the nearest neighbours are listed, so longer bonds may be left out.", "The remaining notes are on the crystal's structure and ground state.", "The gap in r²SCAN is typically 20 to 30% too narrow, by our tests."], "caution": "Some of these results are doubtful; see the notes after them.", "values": {"host_band_gap_eV": 3.39, "stable_charges": [3, 1, 0, -1], "transition_levels": [{"charges": "+3/+1", "above_valence_band_eV": 0.09, "below_conduction_band_eV": 3.3}, {"charges": "+1/0", "above_valence_band_eV": 0.87, "below_conduction_band_eV": 2.52}, {"charges": "0/-1", "above_valence_band_eV": 1.52, "below_conduction_band_eV": 1.87}]}, "structure": {"cell": {"a": 8.947, "c": 5.077}, "sites": [["Mg", "2a", 0, 0, 0], ["Mg", "2c", 0, 0.5, 0.25], ["B", "8i", 0.0778, 0.2407, 0.9153], ["B", "8i", 0.0797, 0.3252, 0.5985], ["B", "8i", 0.0926, 0.7692, 0.0874], ["B", "8i", 0.0985, 0.6938, 0.4164], ["B", "8i", 0.116, 0.1283, 0.6245], ["B", "8i", 0.2354, 0.2514, 0.4149], ["C", "2b", 0, 0, 0.5]], "relaxed_in": "r²SCAN", "starting_structure": "a calculated one from the Materials Project"}, "ground_state": {"method": "r²SCAN", "program": "our DFT code", "energy_above_hull_meV_per_atom": 0, "magnetic_order": "none"}, "notes_on_the_results": {"notes": ["VASP then ran HSE06 on five of the defect's structures and on the perfect cell, with the atoms held. Those are the states that were stable in r²SCAN or might become so, and the hybrid hasn't tested any other charge. The valence-band top is the perfect cell's highest level, moved by r²SCAN's step from its k-point to the true top, and the gap of 3.4 eV is HSE06's by our DFT code.", "As the Fermi level rises through the gap, the defect's charge goes from +3 to +1, then 0, then −1. (+3/+1) lies 0.09 eV above the valence-band top and 3.30 eV below the conduction-band bottom. It takes more than one electron at once (negative U), and there the charge +2 lies 0.12 eV higher. (+1/0) lies 0.87 eV above the valence-band top and 2.52 eV below the conduction-band bottom. (0/−1) lies 1.52 eV above the valence-band top and 1.87 eV below the conduction-band bottom.", "Counting from the valence-band top, the study from r²SCAN's energies, in the same gap, has (+3/+1) at 0.21 eV; (+1/0) at 1.05 eV; (0/−1) at 1.73 eV.", "At a charge of −1, it has 4 B at 1.92 Å, where C had 4 B at 1.67 Å. At a charge of 0, with one unpaired electron and 60% of the atoms' spin on four B and one Al, it has 4 B at 1.93 Å, where C had 4 B at 1.67 Å. At a charge of +1, it has 4 B at 1.94 Å, where C had 4 B at 1.67 Å. At a charge of +3, it has 9 B at 1.95 to 2.34 Å, where C had 4 B at 1.67 Å (of which 1 B is now 3.27 Å away), and lies 1.7 Å off the site.", "That near the valence-band top, and at so high a charge, (+3/+1) may not lie in the gap at all, given the error of the correction for the cell's size.", "HSE06 often makes so wide a gap too narrow, by a few tenths of an eV or, in the widest, by over 2 eV, so levels may lie further from one edge or both than is given, and one just inside the true gap may be missed."]}, "run_times": {"this_property": ["Our DFT code, r²SCAN single point (54 atoms, 24 k-points): 19 s on 4 vCPUs (AMD EPYC).", "Our DFT code, HSE06 single point with band energies (54 atoms, 45 k-points, bands at 1 k-point): 2.7 min on 16 vCPUs (AMD EPYC).", "Our DFT code, r²SCAN single point with band energies (54 atoms, 54 k-points, bands at 4 k-points): 11 s on 16 vCPUs (AMD EPYC).", "Our DFT code, r²SCAN DFPT Γ-point phonons, permittivity and Born charges with their ground state (54 atoms, 54 k-points, further k-points of its own for the field's response): 3.8 min on 16 vCPUs (AMD EPYC).", "pydefect, finite-size charge corrections, 17 runs: 2 to 3 s each on 4 vCPUs, summing to 36 s.", "Its runs, timed or not, include those on the perfect crystal, and the semilocal search for the defect's structures."]}}